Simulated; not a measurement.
{"formula": "Ca2MgRh4Ge3", "space_group": "P-4m2", "property": "Bader charges", "method": {"name": "r²SCAN, with Bader's analysis of the density", "program": "our DFT code", "known_error": "In our tests on over 100 crystals, our DFT code's and VASP's mean charges of an element differed by 0.01 e in the median, and by about 0.3 e at most, in perchlorates, where our DFT code's match a calculation with all the electrons."}, "notes": ["Sites are numbered by element in the order of the structure's list, and are given only where an element's atoms differ by 0.05 e or more.", "A Bader charge is not an oxidation state: in a salt it's usually smaller, and in an alloy it also counts how the atoms share the space.", "Our own script averages the atoms' charges, and gives any maximum of the density on a bond between two like atoms of a non-metal or metalloid to those atoms.", "Electrons between the atoms, as in an electride, count as an atom's unless the density has a maximum there."], "structure": {"cell": {"a": 4.152, "c": 10.452}, "sites": [["Ca", "2g", 0, 0.5, 0.2555], ["Mg", "1a", 0, 0, 0], ["Rh", "1c", 0.5, 0.5, 0.5], ["Rh", "1d", 0, 0, 0.5], ["Rh", "2g", 0, 0.5, 0.8581], ["Ge", "1b", 0.5, 0.5, 0], ["Ge", "2g", 0, 0.5, 0.6245]], "relaxed_in": "r²SCAN", "starting_structure": "a calculated one from the Alexandria database"}, "values": {"mean_charges_e": {"Ca": 1.43, "Mg": 1.54, "Rh": -1.04, "Ge": -0.08}, "charges_of_unlike_sites_e": {"Rh1": -0.64, "Rh2": -0.64, "Rh3": -1.44, "Ge1": -0.3, "Ge2": 0.04}, "mean_basin_volumes_Å3": {"Ca": 13.4, "Mg": 5.9, "Rh": 23.2, "Ge": 18.2}}, "ground_state": {"method": "r²SCAN", "program": "our DFT code", "energy_above_hull_meV_per_atom": 16, "magnetic_order": "none"}, "run_times": {"this_property": ["Our DFT code, r²SCAN single point with Bader charges (10 atoms, 486 k-points): 41 s on 4 vCPUs (AMD EPYC)."]}}